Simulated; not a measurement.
{"formula": "C4H8F4MoN2O4Zn", "space_group": "P3_121", "property": "band gap", "method": {"name": "HSE06, without phonons or spin–orbit coupling, but for the values that name the coupling", "program": "dft"}, "notes": ["HSE06's band edges were sought on its k-mesh, at points where the ground state's bands lie at or near their edges, and where its own levels pointed to a narrower gap. So a place that symmetry doesn't fix is usually taken from those bands, and is only rough.", "Coordinates of k are in the reciprocal axes of the conventional cell."], "structure": {"cell": {"a": 7.169, "c": 16.018}, "sites": [["N", "3a", 0.0737, 0, "1/3"], ["N", "3a", 0.4623, 0, "1/3"], ["H", "6c", 0.0534, 0.3669, 0.4062], ["H", "6c", 0.0396, 0.8896, 0.4555], ["H", "6c", 0.1063, 0.4958, 0.7888], ["H", "6c", 0.1638, 0.5361, 0.9401], ["Zn", "3a", 0.7689, 0, "1/3"], ["Mo", "3b", 0.4612, 0, "5/6"], ["C", "6c", 0.0587, 0.3944, 0.734], ["C", "6c", 0.0593, 0.2009, 0.7341], ["O", "6c", 0.103, 0.3815, 0.9334], ["O", "6c", 0.1665, 0.6915, 0.1131], ["F", "6c", 0.1556, 0.8433, 0.7805], ["F", "6c", 0.1933, 0.5082, 0.2577]], "relaxed_in": "r²SCAN+rVV10", "starting_structure": "a measured one from the Crystallography Open Database"}, "values": {"band_gap_eV": 4.37, "gap_type": "direct", "valence_top_at": "near k = (0, 0, 0.17)", "conduction_bottom_at": "near k = (0, 0, 0.17)", "least_direct_gap_eV": 4.37, "band_gap_with_spin_orbit_eV": 4.36}, "ground_state": {"method": "r²SCAN+rVV10", "program": "dft", "energy_above_hull_meV_per_atom": 142, "band_gap_eV": 3.0, "magnetic_order": "none"}, "notes_on_the_results": {"notes": ["The conduction bands are as low at A, to within 0.01 eV.", "The gap with spin–orbit coupling is HSE06's, less the 0.01 eV that the coupling takes from the gap in r²SCAN on this structure."], "on_the_method": {"known_error": "In our tests on 35 oxides of early transition metals to which it gave over 4 eV, HSE06's gap was always wider than the measured one, mostly an edge of absorption, by 1.0 eV on average."}}, "run_times": {"this_property": ["HSE06 single point with band energies (72 atoms, 36 k-points, bands at 4 k-points): 2.5 min on 32 vCPUs (AMD EPYC).", "r²SCAN single point, 2 runs (72 atoms): 14 s (36 k-points) and 22 s (81 k-points) on 16 vCPUs (AMD EPYC).", "r²SCAN single point with band energies, 2 runs (72 atoms, 36 k-points): 19 s (bands at 15 k-points) and 19 s (bands at 6 k-points) on 16 vCPUs (AMD EPYC).", "r²SCAN+SOC single point with band energies (72 atoms, 36 k-points, with a search for the band edges over many further k-points): 3.0 min on 16 vCPUs (AMD EPYC).", "Together these used 2.5 vCPU-hours.", "Of these, the runs added for a study of the band edges with spin–orbit coupling (methods run: r²SCAN, r²SCAN+SOC) used 69 vCPU-minutes.", "A calculation may also rest on runs that weren't added for it."]}}